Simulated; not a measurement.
{"series": "Knocking atoms off Si(110), with one H on each top Si atom, then modified (added HF: 2 in the cell, or 1.6 per nm²), along the normal", "what_changes": "the kicked atoms", "about": "These values are gathered from the members' own records, and the series may have further members that aren't given here. A pair of members is compared in the methods that have both. The methods disagree on it if two put it in opposite orders, each by more than any stated margin, and it's otherwise too close to tell if one is within that margin. Signs are counted likewise. A percentage is null where the mean size is within the margin. Agreement between methods doesn't show that they're right.", "quantities": [{"quantity": "the least kick that takes it off, in eV", "methods_and_checks": ["Molecular dynamics in r²SCAN in VASP, on few k-points, with each threshold found to within 3%. Where surfaces are compared, each has one site, chosen for its few bonds to the host, and beside a foreign atom if any is. It needn't be the easiest site. A group's atoms all get the same velocity, and the threshold for a recoil of just one of them could be quite different. A sample was searched again in other functionals. Three thresholds in r²SCAN were checked against electron-beam damage. A threshold's largest part is the energy to free an atom, which was checked by 24 elements' cohesive energies, without zero-point or spin–orbit terms. In r²SCAN those are a mean of 0.36 eV (6%) off, and the differences between elements 0.51 eV (25%), of which 94% have the right sign. The three thresholds meet the marks that were set beforehand, but those differences miss theirs, of 20%, so a comparison between elemental solids is rough."], "members": [{"member": "F from atom 81, with 1 bond to Si", "note": "F₂(SiH) leaves. Its own record lists doubts.", "r²SCAN": 5.13}, {"member": "H from atom 80, with 1 bond to Si", "r²SCAN": 4.32}, {"member": "Si from atom 74, with 4 bonds to F, H and Si", "note": "SiHF₂ leaves. Its own record lists doubts.", "r²SCAN": 5.87}, {"member": "SiHF₂ from atom 74, with 1 bond to Si", "r²SCAN": 4.85}]}, {"quantity": "the frozen removal energy, in eV", "methods_and_checks": ["In VASP, on few k-points. The energy to take the kicked atoms far away with every atom frozen, theirs and the slab's, as single points on the r²SCAN structure. The slab and the free atoms are each neutral, and each the lowest that a few starting spins led to. The other methods start from r²SCAN's electronic states, and only rVV10 has long-range dispersion. Nothing relaxes, so it's more than a desorption energy. It can't be measured."], "members": [{"member": "F from atom 81, with 1 bond to Si", "note": "Its own record lists doubts.", "r²SCAN": 6.57, "r²SCAN+rVV10": 6.6, "PBEsol": 6.9, "RPBE": 6.3, "HSE06": 6.44}, {"member": "H from atom 80, with 1 bond to Si", "r²SCAN": 3.89, "r²SCAN+rVV10": 3.9, "PBEsol": 3.85, "RPBE": 3.68, "HSE06": 3.86}, {"member": "Si from atom 74, with 4 bonds to F, H and Si", "note": "Its own record lists doubts.", "r²SCAN": 15.58, "r²SCAN+rVV10": 15.69, "PBEsol": 15.43, "RPBE": 14.24, "HSE06": 15.79}, {"member": "SiHF₂ from atom 74, with 1 bond to Si", "r²SCAN": 2.98, "r²SCAN+rVV10": 3.15, "PBEsol": 3.1, "RPBE": 2.59, "HSE06": 2.96}], "agreement": {"margin": 0.1, "all methods": {"on_each_member's_sign": {"agree": 4, "disagree": 0}, "on_each_pair's_order": {"agree": 6, "disagree": 0}}, "r²SCAN+rVV10 against r²SCAN": {"on_each_member's_sign": {"agree": 4, "disagree": 0}, "on_each_pair's_order": {"agree": 6, "disagree": 0}, "mean_difference": 0.08, "mean_absolute_difference_as_percent_of_the_mean_size": 1.1, "mean_absolute_difference_in_changes_between_members_as_percent_of_their_mean_size": 1.4}, "PBEsol against r²SCAN": {"on_each_member's_sign": {"agree": 4, "disagree": 0}, "on_each_pair's_order": {"agree": 6, "disagree": 0}, "mean_difference": 0.065, "mean_absolute_difference_as_percent_of_the_mean_size": 2.2, "mean_absolute_difference_in_changes_between_members_as_percent_of_their_mean_size": 4.0}, "RPBE against r²SCAN": {"on_each_member's_sign": {"agree": 4, "disagree": 0}, "on_each_pair's_order": {"agree": 6, "disagree": 0}, "mean_difference": -0.553, "mean_absolute_difference_as_percent_of_the_mean_size": 7.6, "mean_absolute_difference_in_changes_between_members_as_percent_of_their_mean_size": 8.7}, "HSE06 against r²SCAN": {"on_each_member's_sign": {"agree": 4, "disagree": 0}, "on_each_pair's_order": {"agree": 6, "disagree": 0}, "mean_difference": 0.0075, "mean_absolute_difference_as_percent_of_the_mean_size": 1.3, "mean_absolute_difference_in_changes_between_members_as_percent_of_their_mean_size": 2.5}}}]}